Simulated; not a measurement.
{"formula": "BaZnCl4", "space_group": "Pbcn", "property": "band gap", "method": {"name": "HSE06, without phonons or spin–orbit coupling, but for the values that name the coupling", "program": "dft"}, "values": {"band_gap_eV": 6.25, "gap_type": "direct", "valence_top_at": "Γ", "conduction_bottom_at": "Γ", "least_direct_gap_eV": 6.25, "band_gap_with_spin_orbit_eV": 6.24}, "structure": {"cell": {"a": 6.487, "b": 15.28, "c": 6.755}, "sites": [["Ba", "4c", 0, 0.1291, 0.25], ["Zn", "4c", 0, 0.3897, 0.25], ["Cl", "8d", 0.1425, 0.299, 0.0189], ["Cl", "8d", 0.2458, 0.037, 0.9071]], "relaxed_in": "r²SCAN+rVV10", "starting_structure": "a measured one from the Crystallography Open Database"}, "ground_state": {"method": "r²SCAN+rVV10", "program": "dft", "energy_above_hull_meV_per_atom": 0, "band_gap_eV": 5.37, "magnetic_order": "none"}, "notes_on_the_results": {"notes": ["The gap with spin–orbit coupling is HSE06's, less the 0.01 eV that the coupling takes from the gap in r²SCAN on this structure."], "on_the_method": {"known_error": "In our tests on 19 halides to which it gave over 6 eV, HSE06 was 2 eV narrower than the measured gap on average."}}, "run_times": {"this_property": ["HSE06 single point with band energies (24 atoms, 8 k-points, bands at 4 k-points): 26 s on 16 vCPUs (AMD EPYC).", "r²SCAN single point (24 atoms, 18 k-points): 16 s on 4 vCPUs (AMD EPYC).", "r²SCAN single point (24 atoms, 60 k-points): 12 s on 16 vCPUs (AMD EPYC).", "r²SCAN single point with band energies (24 atoms, 18 k-points, bands at 36 k-points): 19 s on 16 vCPUs (AMD EPYC).", "r²SCAN single point with band energies (24 atoms, 18 k-points, bands at 4 k-points): 19 s on 4 vCPUs (AMD EPYC).", "r²SCAN+SOC single point with band energies (24 atoms, 18 k-points, with a search for the band edges over many further k-points): 44 s on 16 vCPUs (AMD EPYC).", "Together these used 29 vCPU-minutes.", "Of these, the runs added for a study of the band edges with spin–orbit coupling (methods run: r²SCAN, r²SCAN+SOC) used 22 vCPU-minutes.", "A calculation may also rest on runs that weren't added for it."]}}